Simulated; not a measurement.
{"step": "SiI2N(C(CH3)(NCH3))(CH3)* → Me-amd* + SiI2*", "abbreviations": {"Me-amd": "N,N'-dimethylacetamidinate, C4H9N2"}, "face": "MnP-type RhSi(011)", "about": "Part of a network of reactions for the thermal atomic layer deposition of RhSi on itself. The slab was cut from the crystal at rev-vdW-DF2's lattice (a = 5.570, b = 3.107, c = 6.393 Å), and is 7.0 Å thick, with its lowest 50% of atoms held and Si outermost. In rev-vdW-DF2 it had the lowest surface energy of 38 endings of 9 low-index faces that aren't polar, each in its smallest cell, at chemical potentials midway between those of the film's equilibria with its two neighbouring solids. In rev-vdW-DF2's tests of this slab with Cl, CO and an adatom, a finer k-mesh than the energies' moved an energy of adsorption by up to 0.02 eV (1.2%), and more held layers by 0.05 eV (3.8%), where the percentages are of those energies' mean size. The film is taken to be this form of the crystal, though it may grow in another, or be amorphous.", "method": "Plane-wave PAW DFT in our DFT code. rev-vdW-DF2 made the structures and vibrations, from starts that learned potentials proposed, and r²SCAN+rVV10, optB88-vdW and RPBE are single points on those structures. optB88-vdW is close kin to rev-vdW-DF2, so their agreement shows little, and RPBE has no dispersion, so it binds large fragments too weakly. A star marks what is adsorbed. Each fragment is alone in its cell on a clean face, where a film that grows is crowded and rough. Energies are electronic, with no zero-point energy unless they say so. The slab is Rh48Si48, with its lowest 48 atoms held, in a cell of 1.58 nm² by 25 Å, with a dipole correction. Its k-mesh is 2×2 shifted for structures and 2×2 shifted for energies, which are extrapolated from a Gaussian smearing of 0.2 eV. Each energy had a search for lower electronic states. rev-vdW-DF2's also tested for a magnet, and the other methods have spin only where it found one. Wavenumbers are with the slab held still, so by the reduced mass the stretch of a bond to one of its atoms is too low, by up to about half where that atom is much the lighter. Reactants and products are each at their lowest found, and apart, from runs that aren't among those timed here. Atoms count as bonded within 1.22 times the sum of their covalent radii plus 0.1 Å, and hollows of different stacking aren't told apart.", "search": "The learned potential PET-MAD began 18 scans and 40 guesses with the bonds half made, and refined the lowest, which it also tried at 24 other places. Another learned potential climbed from 32 copies of the lowest tops. DFT tried 3 of the lowest paths, and a lower one may exist. Moves between sites and conformers are taken to be faster than the step. One calculator jumped between all these structures, which is the likely cause of any warning on its trajectory's energy.", "known_errors": ["Against 15 barriers of small molecules on Ru, Rh, Ir and NiAl, derived from measurements (three are those of functionals that match molecular beams, one of them RPBE), the mean absolute error was 0.41 eV (46% of the mean size) in rev-vdW-DF2, 0.50 (55%) in r²SCAN+rVV10, 0.35 (39%) in optB88-vdW and 0.16 (18%) in RPBE. On average rev-vdW-DF2 put the 7 from the gas 0.56 eV (77%) too low, the 5 splittings on the surface 0.29 eV (31%) too low and the 3 recombinations 0.28 eV (22%) too high. In rev-vdW-DF2, 29 differences between them of over 0.2 eV (0.87 on average) were 58% off, and 86% had the right sign. So rev-vdW-DF2 missed our pass mark (0.2 eV and 25%, with differences under 50% off and 85% right in sign). RPBE met it. Trends between faces are barely tested. No measured case had a halogen, a precursor or a large ligand, or was on Mo or a silicide.", "A random 162 steps were searched again on PET-MAD alone, about three times as hard and from another seed. In rev-vdW-DF2 its top was over 0.1 eV lower (about 14% of a typical barrier) in 24, and that much higher in 11. Only 10 of the lower ones were converged saddles that lead to the products, and those were at most 0.5 eV lower.", "As a test of the program alone, VASP made r²SCAN+rVV10 single points on the same structures for 1099 steps of smaller fragments without spin. Its barriers differed from our DFT code's by a mean 0.004 eV (0.6% of their mean size), and by at most 0.03."], "outcome": "The top is a saddle that was converged on DFT's forces, with a negative curvature along its mode. DFT relaxations from its two sides gave the structures before and after it. Those could stop at 0.05 eV/Å, so either may be a shelf and no true minimum.", "top_above_the_reactants_eV": {"rev-vdW-DF2": 0.58, "r²SCAN+rVV10": 0.69, "optB88-vdW": 0.55, "RPBE": 0.53, "range": "0.16 eV, 27% of their mean size (0.14 eV without RPBE)"}, "reaction_energy_eV": {"rev-vdW-DF2": -0.25, "r²SCAN+rVV10": -0.25, "optB88-vdW": -0.28, "RPBE": -0.63, "range": "0.38 eV, 108% of their mean size (0.03 eV without RPBE)", "signs": "agree"}, "rates": {"about": "By transition-state theory, at kT/h over the highest in free energy of the top and the two sides, with no tunnelling, diffusion or count of equivalent paths. Where two fragments meet, a constant is per site, and is to be multiplied by both coverages. The adsorbate's atoms vibrate harmonically on a rigid slab, with imaginary modes and those under 50 cm⁻¹ raised to that, which understates the entropy of what is loosely bound.", "°C": [200, 300, 400], "forward": {"rev-vdW-DF2_zero_point_change_to_the_top_eV": -0.02, "rev-vdW-DF2_prefactor_over_the_top_at_300_°C_per_s": "2.0e+12", "log10_rate_constant_per_s": {"rev-vdW-DF2": [6.3, 7.4, 8.1], "r²SCAN+rVV10": [5.2, 6.4, 7.3], "optB88-vdW": [6.6, 7.6, 8.3], "RPBE": [6.8, 7.8, 8.5], "range": [1.6, 1.4, 1.2], "range_without_RPBE": [1.4, 1.2, 1.0]}}, "backward": {"rev-vdW-DF2_zero_point_change_to_the_top_eV": 0.0, "rev-vdW-DF2_prefactor_over_the_top_at_300_°C_per_s": "6.1e+11", "log10_rate_constant_per_s": {"rev-vdW-DF2": [3.1, 4.6, 5.7], "r²SCAN+rVV10": [1.9, 3.6, 4.8], "optB88-vdW": [3.0, 4.6, 5.6], "RPBE": [-0.5, 1.7, 3.2], "range": [3.6, 2.9, 2.5], "range_without_RPBE": [1.2, 1.0, 0.9]}}}, "in_rev-vdW-DF2": {"apart": {"SiI2N(C(CH3)(NCH3))(CH3)*": "N to 1 Si; Si to 2 Rh; I to 1 Rh; I to 1 Si", "Me-amd*": "N to 1 Si (×2)", "SiI2*": "I to 1 Rh; Si to 2 Rh; I to 1 Si"}, "along_the_path": {"before": {"eV_against_the_top_on_the_structures_mesh": -0.32, "parting_N11–Si16_Å": 1.88, "bonded": "N to 1 Si; Si to 1 Rh; I to 1 Rh"}, "top": {"eV_against_the_top_on_the_structures_mesh": 0.0, "parting_N11–Si16_Å": 2.1, "bonded": "N to 1 Si (×2); Si to 2 Rh and 1 Si; I to 1 Rh"}, "after": {"eV_against_the_top_on_the_structures_mesh": -0.91, "parting_N11–Si16_Å": 3.42, "bonded": "N to 1 Si (×2); Si to 2 Rh; I to 1 Rh"}}, "at_the_top": {"bonds_to_the_slab_Å": {"N5–Si(s)": [1.86], "N11–Si(s)": [2.34], "Si16–Rh(s)": [2.3, 2.85], "Si16–Si(s)": [2.93], "I17–Rh(s)": [2.95]}, "own_bonds_Å": {"C1–N5": 1.48, "N5–C6": 1.34, "C6–C7": 1.5, "C6–N11": 1.39, "N11–C12": 1.49, "N11–Si16": 2.1, "Si16–I17": 2.66, "Si16–I18": 2.55}, "bader_charge_e": -0.32, "bader_charges_e": {"C1": 0.3, "N5": -1.36, "C6": 0.94, "C7": 0.02, "N11": -1.25, "C12": 0.29, "Si16": 1.22, "I17": -0.31, "I18": -0.44}, "work_function_eV": {"clean": 4.84, "with_it": 3.95}, "d_band_centre_of_the_bonded_atoms_when_clean_eV": -2.07, "largest_move_of_a_slab_atom_Å": 0.23, "wavenumbers_cm-1": "92i 27 28 46 60 68 79 85 93 129 143 171 213 234 257 260 306 343 377 381 394 479 506 561 605 797 940 992 1012 1077 1086 1091 1105 1136 1273 1346 1366 1400 1407 1418 1432 1437 1449 1464 1472 2908 2933 2934 2972 3009 3016 3030 3038 3092", "structure_Å": "C1 0.00 0.00 2.69; H2 -0.15 -0.78 1.93; H3 0.99 -0.16 3.14; H4 -0.79 -0.10 3.46; N5 -0.09 1.31 2.02; C6 0.19 2.40 2.73; C7 0.64 2.21 4.15; H8 0.07 1.41 4.63; H9 1.71 1.91 4.18; H10 0.52 3.11 4.75; N11 0.12 3.69 2.23; C12 0.83 4.70 3.06; H13 1.84 4.34 3.30; H14 0.28 4.95 3.98; H15 0.94 5.62 2.47; Si16 -1.77 4.12 1.41; I17 -1.74 6.62 2.32; I18 -3.25 3.02 3.19; Si(s) -0.49 1.14 0.20; Si(s) 0.83 4.26 0.07; Rh(s) -3.29 5.17 -0.75; Rh(s) -1.30 3.21 -0.65; Rh(s) -1.61 7.67 -0.44"}}, "run_times": ["a search for a fragment's poses with the learned potential PET-MAD (114 atoms): 1,030 s on 16 vCPUs (AMD EPYC).", "a search for a step's saddles with the learned potential PET-MAD (114 atoms): 2,335 s on 16 vCPUs (Intel Xeon).", "rev-vdW-DF2 search for a saddle and its ends in our DFT code, with the learned potential PET-MAD choosing the steps, 2 runs (114 atoms): 1,229 to 1,623 s each on 16 vCPUs (Intel Xeon).", "rev-vdW-DF2 relaxation of a slab in our DFT code (96 atoms): 34 s on 16 vCPUs (AMD EPYC).", "rev-vdW-DF2 single point on a slab in our DFT code, with a search for lower electronic states, 3 runs (96 to 114 atoms): 30 to 336 s each on 16 vCPUs (AMD EPYC).", "r²SCAN+rVV10 single point on a slab in our DFT code, with a search for lower electronic states, 2 runs (96 to 114 atoms): 138 to 200 s each on 16 vCPUs (AMD EPYC).", "optB88-vdW single point on a slab in our DFT code, with a search for lower electronic states, 2 runs (96 to 114 atoms): 26 to 48 s each on 16 vCPUs (AMD EPYC).", "RPBE single point on a slab in our DFT code, with a search for lower electronic states, 2 runs (96 to 114 atoms): 19 to 32 s each on 16 vCPUs (AMD EPYC).", "searches for saddles and their ends with a learned potential, and not DFT (114 atoms): 57 s on one shared H100.", "rev-vdW-DF2 force constants of an adsorbate by finite differences in our DFT code, 3 runs (114 atoms): 691 to 1,992 s each on 16 vCPUs (AMD EPYC, Intel Xeon)."]}